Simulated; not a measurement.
{"title": "Cd dissolved in Ti₅Si₃", "series": ["Cd in silicides, between the sites", "Cd in silicides, on a metal's site", "Cd in silicides, on a non-metal's site", "Guests in Ti₅Si₃, between the sites", "Guests in Ti₅Si₃, on the Si site", "Guests in Ti₅Si₃, on the Ti site"], "method": "Plane-wave PAW DFT in our DFT code, in a neutral periodic cell of the ideal crystal, of fixed size, at 0 K, with no zero-point energy or spin–orbit coupling. The learned potential PET-OMat-S 1.0 proposed starting structures, and gives none of the values. r²SCAN relaxed them with quicker settings: a 2×2×2 k-mesh, a smearing of 0.2 eV, coarser grids, larger cores for a host's late metals, and plane waves that fade out around 390 eV. r²SCAN's energies are single points at those structures, on a 5×5×5 mesh (interpolated from a coarser one) with that cutoff at 390 eV and a search for lower electronic and magnetic states, and are extrapolated from a smearing of 0.1 eV to none. PBEsol, RPBE and optB86b-vdW gave single points on the coarse mesh, with spin only where r²SCAN has moments and with those structures stretched to each one's own lattice, and take r²SCAN's correction for the mesh.", "definitions": "A solution energy is that of putting one guest atom in the crystal, and is positive where that costs energy. The guest comes from hexagonal close-packed Cd. A removed host atom goes to a reservoir at either of two limits. Each is where the host meets that pure element (hexagonal close-packed Ti; diamond-cubic Si) or, if that comes first, where the other element's vacancies cost nothing. Each method has its own limits, which are named as in r²SCAN. These are outer bounds, which ignore antisites, the host's other compounds and any that the guest would form. A relaxation volume is by how much the defect would swell the crystal at a fixed shape (which the bulk modulus also assumes), from the cell's pressure. The strain energy is roughly what that swelling would take off the solution energy, and hasn't been taken off. A route's highest saddle includes the making of any vacancy, and so is its activation energy in equilibrium, along its easiest direction. Routes and sites that aren't listed aren't compared, and may be lower.", "known_errors": "These solution energies haven't been checked against measurements. Interstitials' barriers in compounds haven't been checked against measurements. In compounds, activation energies were on average 51% off the measured ones, and 9 of 10 were too high. That misses our mark for the values. In tests, a final mesh 1.6 times as dense moved 9 solution energies by 0.03 eV on average (0.9% of their size, and 0.06 eV at most). Cells of twice the size moved 15 solution energies by 0.05 eV on average (1.4% of their size, and 0.19 eV at most). VASP in our DFT code's place moved 9 solution energies by 0.01 eV on average (0.3% of their size, and 0.03 eV at most).", "doubts": ["Some of these results are doubtful; see the notes after them."], "host": {"name": "Ti₅Si₃", "structure": "Mn₅Si₃ type", "space_group": "P6_3/mcm (193)", "r²SCAN lattice constants, Å": [7.444, 7.444, 5.113], "r²SCAN bulk modulus, GPa": 148, "supercell": "144 sites, at least 12.89 Å from their images", "formation energy, eV per atom": {"r²SCAN": -0.81, "PBEsol": -0.84, "RPBE": -0.75, "optB86b-vdW": -0.78}, "r²SCAN chemical potentials, in eV from the pure elements'": {"Ti-rich": {"Ti": 0.0, "Si": -2.17}, "Si-rich": {"Ti": -1.3, "Si": 0.0}}}, "sites": {"on the Ti site": {"solution energy, eV": {"against pure Ti": {"r²SCAN": 2.01, "PBEsol": 1.85, "RPBE": 1.92, "optB86b-vdW": 1.85}, "Ti-rich": {"r²SCAN": 2.01, "PBEsol": 1.85, "RPBE": 1.92, "optB86b-vdW": 1.85}, "Si-rich": {"r²SCAN": 0.71, "PBEsol": 0.51, "RPBE": 0.72, "optB86b-vdW": 0.61}}, "agreement": "r²SCAN, PBEsol, RPBE and optB86b-vdW put its value against pure Ti from 1.85 to 2.01 eV, a spread of 8% of r²SCAN's value.", "in r²SCAN": {"guest's nearest atoms' distances, Å": {"Si": [2.62, 2.62, 2.99, 3.02, 3.02], "Ti": [3.04, 3.04, 3.14, 3.14, 3.14, 3.14, 3.24, 3.24, 3.24, 3.24]}, "guest's moment, μB": 0.0, "relaxation volume, Å³": 3.7, "those distances in the perfect crystal, Å": {"Si": [2.56, 2.56, 2.66, 2.77, 2.77], "Ti": [3.12, 3.12, 3.12, 3.12, 3.16, 3.16, 3.16, 3.16, 3.23, 3.23]}, "guest's distance from the site, Å": 0.23, "largest move of a host atom, Å": 0.17, "strain energy of the fixed cell, eV": 0.0, "atoms around the guest (x y z from it, Å)": "Si 2.19 1.43 0.00; Si -2.34 -1.18 0.00; Si 1.49 -2.59 0.00; Si 0.66 -1.15 -2.72; Si 0.66 -1.15 2.72; Ti 0.12 3.04 0.00; Ti -2.69 1.41 0.00; Ti 1.05 1.41 2.60; Ti 1.05 1.41 -2.60; Ti -1.74 -0.20 -2.60; Ti -1.74 -0.20 2.60; Ti 2.87 -0.76 -1.29; Ti 2.87 -0.76 1.29; Ti -0.77 -2.87 -1.29; Ti -0.77 -2.87 1.29", "each Wyckoff site's energy over the lowest, with the quicker settings, eV": [["4d", 0.91], ["6g", 0.0]]}}, "on the Si site": {"solution energy, eV": {"against pure Si": {"r²SCAN": 3.0, "PBEsol": 3.01, "RPBE": 2.95, "optB86b-vdW": 2.88}, "Ti-rich": {"r²SCAN": 0.83, "PBEsol": 0.77, "RPBE": 0.95, "optB86b-vdW": 0.81}, "Si-rich": {"r²SCAN": 3.0, "PBEsol": 3.01, "RPBE": 2.95, "optB86b-vdW": 2.88}}, "agreement": "r²SCAN, PBEsol, RPBE and optB86b-vdW put its value against pure Si from 2.88 to 3.01 eV, a spread of 4% of r²SCAN's value.", "in r²SCAN": {"guest's nearest atoms' distances, Å": {"Ti": [2.66, 2.66, 2.71, 2.71, 2.71, 2.71, 2.79, 2.87, 2.87], "Si": [2.98, 2.98]}, "guest's moment, μB": 0.0, "relaxation volume, Å³": 8.7, "those distances in the perfect crystal, Å": {"Ti": [2.56, 2.56, 2.63, 2.63, 2.63, 2.63, 2.66, 2.77, 2.77], "Si": [3.02, 3.02]}, "guest's distance from the site, Å": 0.01, "largest move of a host atom, Å": 0.14, "strain energy of the fixed cell, eV": 0.02, "atoms around the guest (x y z from it, Å)": "Ti -0.41 -2.63 0.00; Ti 2.48 -0.96 0.00; Ti -2.34 -0.40 1.31; Ti 1.51 1.83 1.31; Ti 1.51 1.83 -1.31; Ti -2.34 -0.39 -1.31; Ti -1.39 2.41 0.00; Ti 0.55 -0.95 -2.65; Ti 0.55 -0.95 2.65; Si -0.80 1.38 -2.52; Si -0.80 1.38 2.52"}}, "added, as an interstitial": {"solution energy, eV": {"r²SCAN": 2.52, "PBEsol": 2.27, "RPBE": 2.43, "optB86b-vdW": 2.23}, "agreement": "r²SCAN, PBEsol, RPBE and optB86b-vdW put it from 2.23 to 2.52 eV, a spread of 12% of r²SCAN's value.", "in r²SCAN": {"form": "The guest is on a site of Si, 0.08 Å from its centre. An atom of Si (3.0 Å from the guest) lies off the sites, 2.41 Å from an atom of Ti.", "guest's nearest atoms' distances, Å": {"Ti": [2.69, 2.69, 2.73, 2.73, 2.74, 2.74, 2.81, 2.91, 2.92], "Si": [2.97, 3.01, 3.08]}, "guest's moment, μB": 0.0, "relaxation volume, Å³": 21.2, "atoms around the guest (x y z from it, Å)": "Ti 1.98 1.81 0.19; Ti 1.98 -1.81 0.19; Ti -0.91 -2.25 -1.26; Ti -0.91 2.25 -1.26; Ti -0.87 2.21 1.36; Ti -0.87 -2.21 1.36; Ti -2.81 0.00 0.06; Ti 1.03 0.00 2.72; Ti 0.93 0.00 -2.77; Si -1.68 0.00 -2.45; Si 2.76 0.00 -1.20; Si -1.66 0.00 2.59", "strain energy of the fixed cell, eV": 0.09}}}, "compared": {"Ti-rich": {"lowest of these sites": {"r²SCAN": "Si site", "PBEsol": "Si site", "RPBE": "Si site", "optB86b-vdW": "Si site"}, "each route's highest saddle over the guest on its lowest site, eV": {"as an interstitial": {"r²SCAN": 2.89, "PBEsol": 2.74, "RPBE": 2.8, "optB86b-vdW": 2.66}, "by Ti vacancies": {"r²SCAN": 6.6, "PBEsol": 6.57, "RPBE": 5.94, "optB86b-vdW": 6.28}}, "lowest of these routes": {"r²SCAN": "as an interstitial", "PBEsol": "as an interstitial", "RPBE": "as an interstitial", "optB86b-vdW": "as an interstitial"}}, "Si-rich": {"lowest of these sites": {"r²SCAN": "Ti site", "PBEsol": "Ti site", "RPBE": "Ti site", "optB86b-vdW": "Ti site"}, "each route's highest saddle over the guest on its lowest site, eV": {"as an interstitial": {"r²SCAN": 3.01, "PBEsol": 3.0, "RPBE": 3.03, "optB86b-vdW": 2.86}, "by Ti vacancies": {"r²SCAN": 4.11, "PBEsol": 4.14, "RPBE": 3.77, "optB86b-vdW": 4.01}}, "lowest of these routes": {"r²SCAN": "as an interstitial", "PBEsol": "as an interstitial", "RPBE": "as an interstitial", "optB86b-vdW": "as an interstitial"}}}, "notes_on_the_results": {"doubts": ["The route as an interstitial has doubts, which its own record lists.", "The route by Ti vacancies has doubts, which its own record lists."]}, "run_times": ["r²SCAN relaxation of the perfect supercell, in our DFT code (144 atoms): 132 s on 16 vCPUs (AMD EPYC).", "r²SCAN single points at the full cutoff, on the fine mesh with a search for lower electronic states, and on the coarse mesh, in our DFT code (144 atoms): 1,320 s on 32 vCPUs (AMD EPYC).", "single points in PBEsol, RPBE, optB86b-vdW, in our DFT code (144 atoms): 230 s on 8 vCPUs (AMD EPYC).", "relaxations of a reference crystal or molecule in each functional, in our DFT code, 8 runs (2 to 16 atoms): 5 to 34 s each on 8 vCPUs (AMD EPYC, AMD EPYC 9755, Intel Xeon 6975P-C).", "a search for single sites' forms with the learned potential PET-OMat-S 1.0, which only proposes structures, 2 runs (144 atoms): 48 to 171 s each on 4 vCPUs (AMD EPYC).", "r²SCAN relaxations of one site, in our DFT code, 2 runs (144 atoms): 175 to 714 s each on 8 vCPUs (AMD EPYC 9755).", "r²SCAN single points at the full cutoff, on the fine mesh with a search for lower electronic states, and on the coarse mesh, in our DFT code, 6 runs (144 to 145 atoms): 67 to 146 s each on one H100.", "single points in PBEsol, RPBE, optB86b-vdW, in our DFT code, 3 runs (144 to 145 atoms): 12 to 74 s each on one H100.", "a search for forms and paths with the learned potential PET-OMat-S 1.0, which only proposes structures (145 atoms): 1,490 s on 8 vCPUs (Intel Xeon).", "a stretch of the search for the lowest path, which is many r²SCAN relaxations and elastic bands, in our DFT code (145 atoms): 179 s on one H100."]}